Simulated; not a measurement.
{"formula": "FePd6Ga", "space_group": "P4/mmm", "property": "magnetocrystalline anisotropy and orbital moments", "method": {"name": "r²SCAN with spin–orbit coupling, in the projected form, by second variation, summed by tetrahedra", "program": "dft", "known_error": "On 20 ferromagnetic metals in our tests, given their measured structures and orders, it had the measured easy direction for 16 and the anisotropy constant within a factor of two for 10, but another order can reverse its sign. r²SCAN has no unique form for spins that can tilt. On 60 random magnets with small cells, in the DFT code but with smearing, older PAW data and coarser k-meshes, the spin–orbit part in its multicollinear form, which we trust less, differed from the projected form's by a median of 21%, and had the other sign for 6. In the projected form, second variation came within 10% of self-consistent runs for 56 of the 58 of those that had both."}, "notes": ["The anisotropy is for 0 K, and includes the dipolar energy. We haven't tested the orbital moments against measurements.", "An element's sites are numbered as they come in the structure.", "The remaining notes are on the crystal's structure and ground state.", "r²SCAN puts the magnetic metals Cr, Fe and Co too low in energy beside many of their compounds, so one that has been made can seem unstable, most of all where that element is among its competing phases.", "r²SCAN can give a metal moments that are too large, or that the real one lacks, and can choose the wrong order."], "structure": {"cell": {"a": 3.887, "c": 7.687}, "sites": [["Fe", "1a", 0, 0, 0], ["Pd", "1c", 0.5, 0.5, 0], ["Pd", "1d", 0.5, 0.5, 0.5], ["Pd", "4i", 0, 0.5, 0.2475], ["Ga", "1b", 0, 0, 0.5]], "relaxed_in": "r²SCAN", "starting_structure": "a calculated one from the Alexandria database"}, "values": {"anisotropy_constant_MJ_per_m3": -0.26, "anisotropy_energy_meV_per_magnetic_atom": -0.19, "easy_plane_at_right_angles_to": "c", "direction_is_clear_of_the_k_point_error": true, "field_that_turns_it_out_of_the_plane_T": 1.4, "spin_magnetisation_T": 0.47, "orbital_moments_μB": {"spins along c": {"Fe": 0.054, "Pd1": 0.034, "Pd2": 0.004, "Pd3": 0.023}, "spins along a": {"Fe": 0.056, "Pd1": 0.029, "Pd2": 0.011, "Pd3": 0.022}}}, "ground_state": {"method": "r²SCAN", "program": "dft", "energy_above_hull_meV_per_atom": 35, "magnetic_order": "ferromagnetic"}, "notes_on_the_results": {"notes": ["Spin–orbit coupling is added to the collinear state by second variation. In r²SCAN the spin moments within atomic spheres are Fe 3.58, Pd1 0.31, Pd2 0.13, Pd3 0.23 μB. The magnetic atoms are taken to be those of Fe.", "The spins lie in the plane at right angles to c. Along c they cost 0.192 meV per magnetic atom more, so K = −0.264 MJ/m³, to within about 0.074 from the k-points and how they are summed.", "In meV per magnetic atom, the energy along a less that along c is made of −0.093 from spin–orbit coupling in second variation with smearing, −0.052 from removing the smearing and −0.047 from the dipolar fields between the atoms (without a sample's shape). Half the change in each element's spin–orbit energy is Fe −0.041, Pd −0.050, Ga +0.003. That splits what two elements cause together equally between them, and would add up to the first part if second order were exact. The shares leave out what removing the smearing adds, so they are at best a rough guide to which element causes the anisotropy.", "Orbital moments are means over a site's atoms, projected on orthogonalised (Löwdin) atomic orbitals, in second variation, and positive where parallel to the atom's spin.", "As a magnet it has no easy axis, and so no magnetic hardness.", "The dipolar part is summed over the spin density of the run without spin–orbit coupling. It leaves out each atom's field on itself, taking an atom to be all the points that lie nearest to it.", "In its projected form, r²SCAN sees the spin density only along the direction that is being tested, so a tilt of the spins away from that direction has no exchange field.", "The finest k-mesh has 3,456 points. The directions' energies are summed on it by tetrahedra, which have no smearing but converge more slowly with the k-mesh. The density, the spin and orbital moments and the elements' shares have a Gaussian smearing of 0.1 eV. The PAW data and the cutoff, of 561 eV, are the defaults of the DFT code."]}, "run_times": {"this_property": ["r²SCAN single point (8 atoms, 432 k-points, spin-polarised): 36 s on 4 vCPUs (Intel Xeon).", "NumPy and SciPy, dipolar sum over the spin density: 6 s on 4 vCPUs (Intel Xeon).", "r²SCAN single point with force-theorem magnetic anisotropy, continued from the converged state (8 atoms, 432 k-points, 3,456-point k-mesh for the non-self-consistent bands, spin-polarised): 7.0 min on 4 vCPUs (Intel Xeon).", "Together these used 31 vCPU-minutes."]}}